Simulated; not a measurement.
{"formula": "ScCu2", "space_group": "I4/mmm", "property": "optical response and colour of a metal", "method": {"name": "r²SCAN", "program": "our DFT code", "known_error": "In our tests on 21 metals, its reflectance near 633 nm missed the measured one by 4 percentage points in the median, but by 19 to 28 in copper, TiN and AuAl₂, and in an earlier test by 38 in VN."}, "notes": ["The spectrum is that of independent particles, without local fields or spin–orbit coupling. The free electrons' damping isn't calculated, but taken as 0.1 eV. The transitions between bands are smeared by 0.1 eV, and their lifetimes, which would smooth peaks and dips, are left out.", "A reflectance is a flat surface's at normal incidence, and the colour is that of its mirror reflection in daylight. They and ε are means over polarisations. The film is free-standing and has that mean ε, and the sunlight is AM1.5G. The sphere is far smaller than the wavelength, and a value for a range is a mean over photon energy. The dip is the lowest clear local minimum from 390 to 750 nm, and its place is only rough.", "r²SCAN puts the filled d bands of Cu too high, so any transitions from them begin too low, in a true metal by some tenths of an eV.", "The lowest plasmon is taken as the first energy at which ε₁ rises through zero with an ε₂ under 2, or under 5 if that zero is sharp. The strongest peak of energy loss can lie far higher. Over 8 eV ε₁ often grazes zero, so the plasmon can be many eV wide, and another zero could have counted. Its energy hasn't been tested against measurement."], "caution": "The crystal's structure or ground state is in some doubt; see the notes after the results.", "values": {"unscreened_plasma_energy_of_free_electrons_eV": 4.69, "least_unscreened_plasma_energy_over_polarisations_eV": 4.11, "polarisation_of_plasmon_and_onset": "across c", "lowest_plasmon_eV": 12.9, "interband_onset_eV": null, "reflectance_percent": {"450 nm": 52, "550 nm": 43, "633 nm": 44, "650 nm": 44}, "permittivity_at_633_nm": {"ε1": 5.4, "ε2": 15}, "dip_in_reflectance": {"wavelength_nm": 710, "reflectance_percent": 43}, "interband_ε2": {"0.5 eV": 13, "0.75 eV": 11, "1 eV": 16, "1.25 eV": 19, "1.5 eV": 14, "2 eV": 15, "3 eV": 11, "5 eV": 10}, "colour_CIELAB": {"L*": 72, "a*": 2, "b*": -7, "C*": 7}, "sunlight_absorbed_by_an_opaque_piece_percent": 49, "daylight_through_a_10_nm_film_percent": 29, "width_of_hyperbolic_range_eV": 0.0, "absorption_of_a_small_sphere_in_water_um2_per_um3": {"400 to 700 nm": 15, "700 to 1350 nm": 7.7}, "mean_interband_ε2_from_800_to_2500_nm": 15}, "structure": {"cell": {"a": 3.269, "c": 8.327}, "sites": [["Sc", "2a", 0, 0, 0], ["Cu", "4e", 0, 0, 0.3253]], "relaxed_in": "r²SCAN", "starting_structure": "a calculated one from the Materials Project"}, "ground_state": {"method": "r²SCAN", "program": "our DFT code", "energy_above_hull_meV_per_atom": 0, "magnetic_order": "none"}, "notes_on_the_results": {"notes": ["The free electrons' plasma energy is 4.69 eV (4.9 across c and 4.1 along c). The plasmon is given for light polarised across c, where the crystal conducts best. That polarisation's ε₁ first rises through zero at 0.98 eV, but with an ε₂ of 19 that is too damped to count as a plasmon. The lowest zero that is sharp, or has little loss, is the plasmon at 12.90 eV.", "Up to 8 eV, the mean ε₂ of the transitions between bands has local peaks of 23 at 1.2 eV, 20 at 2.6 eV and 16 at 4.4 eV. For light polarised across c, the ε₂ of the transitions between bands is already over 1 at 0.3 eV, the lowest energy that is looked at, so no onset is given. A clear window, in which it stays under 1 just above the plasmon, is looked for only where the plasmon lies under 5 eV.", "At 633 nm, depending on the polarisation, it reflects 41% across c and 51% along c, a contrast of 10 points.", "The absorption of a small sphere of it in water has no strong, clear peak between 0.5 and 5 eV, but rises to 51 μm² per μm³ by 5 eV. The sphere's plasmon needs ε₁ near −3.5 and a small ε₂.", "From 2.56 eV to 3.08 eV, ε₁ is negative for one polarisation and positive for another, and that is the widest of several such stretches. But to count as hyperbolic it has to be larger in size than ε₂ in both, and no such range is 0.05 eV wide. Within that stretch it comes nearest at 2.61 eV, where ε is 3.2 + 18i across c and −3.7 + 22i along c.", "The remaining notes are on the crystal's structure and ground state.", "Only estimates put some other structures of this formula higher, so one may still be lower. They rest partly on a stored DFT result in VASP's r²SCAN, shifted by a fit to the scale of our DFT code's r²SCAN, and partly on a structure that a learned potential relaxed, and DFT didn't."]}, "run_times": {"this_property": ["Our DFT code, r²SCAN single point with independent-particle optics (3 atoms, 1,600 k-points, 20 empty bands): 2.2 min on 4 vCPUs (AMD EPYC)."]}}